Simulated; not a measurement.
{"fragment": "Al(N(CH3)2)2I", "formula": "AlC4H12N2I", "face": "η₂-CuAl(001)", "about": "Part of a network of reactions for the thermal atomic layer deposition of CuAl on itself. The slab was cut from the crystal at rev-vdW-DF2's lattice (a = 12.064, b = 4.085, c = 6.914 Å), and is 11.3 Å thick, with its lowest 70% of atoms held and Al and Cu outermost. That cell is monoclinic, with β = 124.9°. In rev-vdW-DF2 it had the lowest surface energy of 43 endings of 6 low-index faces that aren't polar, each in its smallest cell, at chemical potentials midway between those of the film's equilibria with its two neighbouring solids. In rev-vdW-DF2's tests of this slab with Cl, CO and an adatom, a finer k-mesh than the energies' moved an energy of adsorption by up to 0.02 eV (1.6%), a wider cell (where the site was the same) by 0.01 eV (1.1%), and more held layers by 0.05 eV (3.6%), where the percentages are of those energies' mean size. The film is taken to be this form of the crystal, though it may grow in another, or be amorphous.", "method": "Plane-wave PAW DFT. rev-vdW-DF2 made the structures and vibrations, from starts that learned potentials proposed, and r²SCAN+rVV10, optB88-vdW and RPBE are single points on those structures. optB88-vdW is close kin to rev-vdW-DF2, so their agreement shows little, and RPBE has no dispersion, so it binds large fragments too weakly. A star marks what is adsorbed. Each fragment is alone in its cell on a clean face, where a film that grows is crowded and rough. Energies are electronic, with no zero-point energy unless they say so. The slab is Al60Cu55, with its lowest 80 atoms held, in a cell of 1.23 nm² by 30 Å, with a dipole correction. Its k-mesh is 2×2 shifted for structures and 3×3 shifted for energies, which are extrapolated from a Gaussian smearing of 0.2 eV. Each energy had a search for lower electronic states. rev-vdW-DF2's also tested for a magnet, and the other methods have spin only where it found one. Free molecules and solids were relaxed in rev-vdW-DF2 too, in cells and meshes of their own, and each method has one cutoff for them and the slab. Atoms count as bonded within 1.22 times the sum of their covalent radii plus 0.1 Å, and hollows of different stacking aren't told apart. Wavenumbers are with the slab held still, so by the reduced mass the stretch of a bond to one of its atoms is too low, by up to about half where that atom is much the lighter.", "search": "The learned potential PET-MAD relaxed 112 starts, which were made by docking it at random sites. It then tried 96 changes to the lowest. Another learned potential relaxed 144 more starts. DFT relaxed 5 of the proposed structures.", "known_errors": ["Against 9 binding energies of H, O and small molecules on Ru, Rh and Ir, derived from measurements, the mean absolute error was 0.33 eV (29% of the mean size) in rev-vdW-DF2, 0.49 (43%) in r²SCAN+rVV10, 0.33 (29%) in optB88-vdW and 0.29 (25%) in RPBE. In rev-vdW-DF2, all of them were too strong. RPBE's error is mostly that of NH₃ and two alkanes, which it binds too weakly or not at all. In rev-vdW-DF2, 7 differences between them of over 0.2 eV (0.61 on average) were 25% off, and 100% had the right sign. So rev-vdW-DF2 missed our pass mark (0.2 eV and 25%, with differences under 50% off and 85% right in sign). Trends between faces are barely tested. No measured case had a halogen, a precursor or a large ligand, or was on Mo or a compound.", "In all 26 whole reactions that were checked against tabulated enthalpies (of metal halides, carbonyls and RuO₄), all four methods put the way from the gaseous precursor to the film too far uphill, by a mean 1.6 to 1.9 eV a molecule (47% to 57% of the mean size). Their spread doesn't show this error, and how it's shared among the steps is unknown.", "A random 75 early fragments were searched again, about three times as hard and from another seed. In rev-vdW-DF2 that found a state over 0.1 eV lower (3% of a mean formation energy) in 6 of them, by at most 0.8 eV. The larger ones among them had had about 50 to 65 starts on PET-MAD, where later ones have 112."], "first_starts_that_became_something_else_on_PET-MAD": {"Al(N(CH3)2)2* + I*": 5, "Al(N(CH3)2)I* + N(CH3)2*": 1}, "adsorption_energy_eV": {"reaction": "Al(N(CH3)2)2I(g) → Al(N(CH3)2)2I*", "rev-vdW-DF2": -3.26, "r²SCAN+rVV10": -3.4, "optB88-vdW": -3.44, "RPBE": -1.61, "range": "1.83 eV, 63% of their mean size (0.18 eV without RPBE)", "signs": "agree"}, "formation_energy_eV": {"reaction": "Al(solid) + 4 CH4(g) + 2 NH3(g) + HI(g) → Al(N(CH3)2)2I* + 5.5 H2(g)", "rev-vdW-DF2": -0.96, "r²SCAN+rVV10": -0.66, "optB88-vdW": -1.45, "RPBE": 1.69, "range": "3.14 eV, 264% of their mean size (0.79 eV without RPBE)", "signs": "differ, but only by RPBE's"}, "desorption": {"about": "Whole, by detailed balance with an ideal gas, assuming that every collision sticks with no barrier, on 15 sites a nm². It may react sooner. The adsorbate's atoms vibrate harmonically on a rigid slab, with imaginary modes and those under 50 cm⁻¹ raised to that, which understates the entropy of what is loosely bound.", "°C": [200, 300, 400], "rev-vdW-DF2_zero_point_change_on_adsorbing_eV": 0.06, "free_energy_of_adsorption_at_10_Pa_eV": {"rev-vdW-DF2": [-1.61, -1.28, -0.95], "r²SCAN+rVV10": [-1.75, -1.42, -1.09], "optB88-vdW": [-1.79, -1.46, -1.13], "RPBE": [0.05, 0.38, 0.71]}, "log10_rate_constant_per_s": {"rev-vdW-DF2": [-13.4, -7.6, -3.5], "r²SCAN+rVV10": [-14.9, -8.8, -4.5], "optB88-vdW": [-15.3, -9.1, -4.8], "RPBE": [4.2, 7.0, 8.9], "range": [19.5, 16.1, 13.7], "range_without_RPBE": [1.9, 1.5, 1.3]}}, "in_rev-vdW-DF2": {"bonded": "Al to 1 Al; N to 1 Al (×2)", "bonds_to_the_slab_Å": {"Al1–Al(s)": [2.56], "N6–Al(s)": [2.01], "N15–Al(s)": [2.01]}, "own_bonds_Å": {"Al1–N6": 2.0, "C2–N6": 1.49, "N6–C7": 1.49, "Al1–N15": 2.0, "C11–N15": 1.49, "N15–C16": 1.49, "Al1–I20": 2.6}, "bader_charge_e": "not given, as its basins were doubtful", "work_function_eV": {"clean": 4.09, "with_it": 4.28}, "largest_move_of_a_slab_atom_Å": 0.45, "wavenumbers_cm-1": "27 40 75 79 109 132 172 187 219 220 221 239 244 265 280 285 297 336 347 368 471 474 498 507 868 871 996 998 1075 1078 1080 1084 1139 1141 1195 1197 1376 1379 1403 1406 1419 1427 1428 1431 1437 1444 1450 1454 2891 2895 2906 2908 2963 2964 2965 2967 2992 2992 3005 3017", "poses_and_their_eV_above_it_on_the_structures_mesh": [["Al to 2 Al and 1 Cu; N to 1 Al (×2)", -0.01], ["Al to 1 Al; N to 1 Al (×2)", 0.0], ["Al to 2 Al and 1 Cu; N to 1 Al (×2)", 0.04], ["Al to 3 Al and 1 Cu; N to 1 Al (×2)", 0.24]], "structure_Å": "Al1 0.00 0.00 2.24; C2 2.66 1.05 3.00; H3 2.43 2.05 2.61; H4 3.75 0.92 2.98; H5 2.30 0.97 4.04; N6 2.00 0.01 2.16; C7 2.48 -1.31 2.66; H8 1.90 -2.12 2.20; H9 3.55 -1.44 2.40; H10 2.36 -1.38 3.75; C11 -0.36 2.83 3.00; H12 -1.00 3.73 2.98; H13 0.63 3.12 2.61; H14 -0.26 2.49 4.04; N15 -0.95 1.76 2.16; C16 -2.34 1.54 2.66; H17 -2.34 1.40 3.75; H18 -2.77 0.64 2.20; H19 -2.97 2.41 2.40; I20 -0.47 -0.79 4.67; Al(s) -0.80 -1.36 0.22; Al(s) 2.45 0.26 0.21; Al(s) -0.95 2.27 0.21"}, "run_times": ["a search for a fragment's poses with the learned potential PET-MAD (135 atoms): 1,501 s on 16 vCPUs (Intel Xeon).", "relaxations with a learned potential, and not DFT (135 atoms): 29 s on one shared H100.", "rev-vdW-DF2 relaxation of a slab, 6 runs (115 to 135 atoms): 109 to 535 s each on 16 vCPUs (AMD EPYC, Intel Xeon).", "rev-vdW-DF2 single point on a slab, with a search for lower electronic states, 4 runs (115 to 135 atoms): 36 to 912 s each on 16 vCPUs (AMD EPYC, Intel Xeon).", "r²SCAN+rVV10 single point on a slab, with a search for lower electronic states, 2 runs (115 to 135 atoms): 228 to 263 s each on 16 vCPUs (AMD EPYC).", "optB88-vdW single point on a slab, with a search for lower electronic states, 2 runs (115 to 135 atoms): 81 to 135 s each on 16 vCPUs (AMD EPYC, Intel Xeon).", "RPBE single point on a slab, with a search for lower electronic states, 2 runs (115 to 135 atoms): 69 to 85 s each on 16 vCPUs (AMD EPYC).", "rev-vdW-DF2 force constants of an adsorbate by finite differences in the DFT code, 4 runs (135 atoms): 841 to 1,918 s each on 16 vCPUs (AMD EPYC, Intel Xeon)."]}